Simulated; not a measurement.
{"formula": "Nb2Ni9Cu", "space_group": "P4/mmm", "property": "Bader charges", "method": {"name": "r²SCAN, with Bader's analysis of the density", "program": "our DFT code", "known_error": "In our tests on over 100 crystals, our DFT code's and VASP's mean charges of an element differed by 0.01 e in the median, and by about 0.3 e at most, in perchlorates, where our DFT code's match a calculation with all the electrons."}, "notes": ["Sites are numbered by element in the order of the structure's list, and are given only where an element's atoms differ by 0.05 e or more.", "A Bader charge is not an oxidation state: in a salt it's usually smaller, and in an alloy it also counts how the atoms share the space.", "Our own script averages the atoms' charges, and gives any maximum of the density on a bond between two like atoms of a non-metal or metalloid to those atoms.", "Electrons between the atoms, as in an electride, count as an atom's unless the density has a maximum there."], "caution": "The crystal's structure or ground state is in some doubt; see the notes after the results.", "structure": {"cell": {"a": 3.61, "c": 10.67}, "sites": [["Nb", "2g", 0, 0, 0.3223], ["Ni", "1c", 0.5, 0.5, 0], ["Ni", "2e", 0, 0.5, 0.5], ["Ni", "2h", 0.5, 0.5, 0.3325], ["Ni", "4i", 0, 0.5, 0.1613], ["Cu", "1a", 0, 0, 0]], "relaxed_in": "r²SCAN", "starting_structure": "a calculated one from the Alexandria database"}, "values": {"mean_charges_e": {"Nb": 1.28, "Ni": -0.29, "Cu": 0.02}, "charges_of_unlike_sites_e": {"Ni1": -0.04, "Ni2": -0.39, "Ni3": -0.41, "Ni4": -0.24}, "mean_basin_volumes_Å3": {"Nb": 12.0, "Ni": 11.6, "Cu": 10.9}}, "ground_state": {"method": "r²SCAN", "program": "our DFT code", "energy_above_hull_meV_per_atom": 22, "magnetic_order": "ferromagnetic", "kind_of_order_is_decided_in_this_method": false}, "repeats": [{"of": "Bader's analysis", "report": ["The program critic2 divided VASP's r²SCAN density of our DFT code's structure among the atoms by Bader's method.", "Bader charges, in e, as each element's mean: Nb +1.26, Ni −0.28 and Cu +0.01.", "Where an element's atoms differ, their charges by site are: Ni1 −0.03, Ni2 −0.39, Ni3 −0.41 and Ni4 −0.23."]}], "notes_on_the_results": {"notes": ["The remaining notes are on the crystal's structure and ground state.", "The magnetic order is undecided, since the lowest states are too close to rank with confidence. DFT often gives a metal weak moments that the real one lacks, so this one's may not be real."]}, "run_times": {"this_property": ["Our DFT code, r²SCAN single point with Bader charges (12 atoms, 600 k-points, spin-polarised): 28 s on 16 vCPUs (AMD EPYC)."]}}